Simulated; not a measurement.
{"formula": "Ta3Nb4Co6", "space_group": "R-3m", "property": "altermagnetism and spin splitting", "method": {"name": "r²SCAN", "program": "dft", "known_error": "Its classing of a given order agreed with a second analysis for all 137 antiferromagnets in our tests, so it is as sure as the calculated order and structure."}, "notes": ["The values leave out spin–orbit coupling.", "The remaining notes are on the crystal's structure and ground state.", "r²SCAN puts the magnetic metals Cr, Fe and Co too low in energy beside many of their compounds, so one that has been made can seem unstable, most of all where that element is among its competing phases.", "r²SCAN can give a metal moments that are too large, or that the real one lacks, and can choose the wrong order."], "caution": "The crystal's structure or ground state is in some doubt; see the notes after the results.", "structure": {"cell": {"a": 4.945, "c": 26.369}, "sites": [["Ta", "3a", 0, 0, 0], ["Ta", "6c", 0, 0, 0.4496], ["Nb", "6c", 0, 0, 0.1656], ["Nb", "6c", 0, 0, 0.3457], ["Co", "18h", 0.1629, 0.8371, 0.7453]], "relaxed_in": "r²SCAN", "starting_structure": "a calculated one from the Open Quantum Materials Database"}, "values": {"is_altermagnet": false, "largest_spin_moment_within_a_sphere_μB": 1.09, "best_other_order_less_best_altermagnet_meV_per_magnetic_atom": -17}, "ground_state": {"method": "r²SCAN", "program": "dft", "energy_above_hull_meV_per_atom": 43, "magnetic_order": "antiferromagnetic"}, "notes_on_the_results": {"notes": ["In the calculated order, spins are opposed in 2/3 of the Co–Co pairs at 2.42 Å and in 2/3 at 2.53 Å. The real crystal's pattern can be another.", "It isn't an altermagnet, since an inversion takes one spin's atoms to the other's, which makes the two spins' bands the same at every k-point. Of the orders that were searched, the best altermagnet lies 17 meV per Co higher. That compares the best order of each sort on the structure and k-points of the search's rougher runs, and so leaves out what each gains by relaxing.", "The remaining notes are on the crystal's structure and ground state.", "Another structure of this formula, one from OQMD in space group R-3m too but with its atoms arranged differently, lies 9 meV per atom below the crystal.", "In its magnetic order, a distortion strains the crystal by up to 1.5% and shifts atoms by up to 0.01 Å, which is averaged out in the structure that is given."]}}